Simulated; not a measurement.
{"formula": "CaSO4", "space_group": "P6_422", "property": "Bader charges", "method": {"name": "r²SCAN, with Bader's analysis of the density", "program": "our DFT code", "known_error": "In our tests on over 100 crystals, our DFT code's and VASP's mean charges of an element differed by 0.01 e in the median, and by about 0.3 e at most, in perchlorates, where our DFT code's match a calculation with all the electrons."}, "notes": ["A Bader charge is not an oxidation state: in a salt it's usually smaller, and in an alloy it also counts how the atoms share the space.", "Our own script averages the atoms' charges, and gives any maximum of the density on a bond between two like atoms of a non-metal or metalloid to those atoms.", "The remaining notes are on the crystal's structure and ground state.", "A real form can lie above another if it is made at high pressure or temperature. DFT can also misrank two forms, as r²SCAN puts rutile above anatase, and hcp Co above bcc.", "The gap in r²SCAN is typically 20 to 30% too narrow, by our tests."], "structure": {"cell": {"a": 6.987, "c": 6.28}, "sites": [["Ca", "3c", 0.5, 0, 0], ["S", "3d", 0.5, 0, 0.5], ["O", "12k", 0.1363, 0.4472, 0.6917]], "relaxed_in": "r²SCAN", "starting_structure": "a measured one from the Crystallography Open Database"}, "values": {"mean_charges_e": {"Ca": 1.7, "S": 4.1, "O": -1.45}, "mean_basin_volumes_Å3": {"Ca": 12.0, "S": 3.5, "O": 15.9}}, "ground_state": {"method": "r²SCAN", "program": "our DFT code", "energy_above_hull_meV_per_atom": 13, "magnetic_order": "none"}, "notes_on_the_results": {"notes": ["The basins leave out 11% of the cell, where the density is under 0.001 electrons per bohr³.", "The remaining notes are on the crystal's structure and ground state.", "The crystal's relaxation began in space group C222 with 18 atoms in the primitive cell, and ended within 0.03 Å of the higher symmetry of space group P6_422.", "The crystal lies 13 meV per atom above another structure of this formula, a measured one (COD 9017811) in space group Cmcm."]}, "run_times": {"this_property": ["Our DFT code, r²SCAN single point with Bader charges (18 atoms, 144 k-points): 31 s on 4 vCPUs (AMD EPYC)."]}}